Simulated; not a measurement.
{"formula": "YScIr2Ge4", "space_group": "Immm", "property": "electric field gradients and quadrupole couplings", "method": {"name": "r²SCAN", "program": "dft", "known_error": "These runs use's own PAW data, which differ from the ground state's."}, "notes": ["The gradients are for atoms at rest. Vzz is the tensor's principal value of largest size. A coupling is the size of eQVzz/h, for the isotope's tabulated quadrupole moment Q (Stone, IAEA, INDC(NDS)-0833, 2021). A site's number counts its element's sites in the structure's order.", "Spin–orbit coupling is left out, which can move the gradients at and beside Ir. In our tests it moved some heavy elements' by next to nothing, and Bi's in Bi₂Se₃ by over half."], "caution": "Some of these results are doubtful; see the notes after them.", "values": {"sites": {"Y": {"Vzz_1e21_V_per_m2": 6.02, "asymmetry": 0.56}, "Sc": {"Vzz_1e21_V_per_m2": -1.02, "asymmetry": 0.93, "isotope": "45Sc", "quadrupole_coupling_size_MHz": 5.44, "highest_NQR_line_MHz": 1.06}, "Ir": {"Vzz_1e21_V_per_m2": -13.5, "asymmetry": 0.46, "Vzz_axis": "at 41° to its shortest bond (to Ge)", "isotope": "191Ir", "quadrupole_coupling_size_MHz": 266, "highest_NQR_line_MHz": 138}, "Ge1": {"Vzz_1e21_V_per_m2": -15.5, "asymmetry": 0.24, "isotope": "73Ge", "quadrupole_coupling_size_MHz": 73.5, "highest_NQR_line_MHz": 12.2}, "Ge2": {"Vzz_1e21_V_per_m2": -8.41, "asymmetry": 0.33, "isotope": "73Ge", "quadrupole_coupling_size_MHz": 39.9, "highest_NQR_line_MHz": 6.59}, "Ge3": {"Vzz_1e21_V_per_m2": 9.8, "asymmetry": 0.39, "isotope": "73Ge", "quadrupole_coupling_size_MHz": 46.4, "highest_NQR_line_MHz": 7.64}}}, "structure": {"cell": {"a": 4.17, "b": 8.716, "c": 16.069}, "sites": [["Y", "4g", 0, 0.2402, 0], ["Sc", "4i", 0, 0, 0.2053], ["Ir", "8l", 0, 0.2492, 0.3538], ["Ge", "4i", 0, 0, 0.4231], ["Ge", "4j", 0.5, 0, 0.0778], ["Ge", "8l", 0, 0.3488, 0.2048]], "relaxed_in": "r²SCAN", "starting_structure": "a guess, made by putting other elements into another crystal's structure, and relaxing or resizing it with learned potentials"}, "ground_state": {"method": "r²SCAN", "program": "dft", "energy_above_hull_meV_per_atom": 0, "magnetic_order": "none"}, "notes_on_the_results": {"notes": ["By Löwdin's projections in the DFT code, Ir's d orbitals hold 8.11 electrons, and dxy + dx²−y² − (dxz + dyz)/2 − dz² is +0.01, with z along the axis of Vzz. These counts move charge from anions to cations, so they compare only between sites with like neighbours, and to about 0.03 electron. A positive imbalance makes Vzz more positive, but uneven p orbitals, which aren't counted, often outweigh it.", "The gradient at Ir is less sure than the known error says.", "At Y, Sc, Ge1, Ge2 and Ge3, a coarser mesh of k-points may change the gradient by up to a quarter, or by 0.04 × 10²¹ V/m² where it is small.", "Where the asymmetry is near 1, Vzz's sign and axis say little."]}, "run_times": {"this_property": ["r²SCAN single point with electric field gradients (16 atoms, 640 k-points): 3.7 min on 4 vCPUs (Intel Xeon).", "r²SCAN single point with electric field gradients on a coarser k-mesh as a check (16 atoms, 288 k-points): 49 s on 4 vCPUs (Intel Xeon).", "r²SCAN single point (16 atoms, 288 k-points): 21 s on 16 vCPUs (AMD EPYC).", "Together these used 24 vCPU-minutes."]}}